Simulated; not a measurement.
{"formula": "C2H12Cl2N8O10Sr", "space_group": "P-1", "property": "orbital make-up of the electronic states", "method": {"name": "r²SCAN+rVV10, with Löwdin's projections of the states", "program": "our DFT code", "known_error": "In our tests on 61 crystals, our DFT code and VASP agreed within 0.05 eV on a centre and 1 point on a share nine times in ten, but another choice of orbitals often changes a share by 10 to 60% of itself, and typically moves a centre by 0.1 eV, or by 0.3 for an early metal's d and 0.7 for a metal's p."}, "notes": ["Our DFT code projects the states on free atoms' orbitals, made orthogonal by Löwdin's method, and our own script averages over energy, so counts and shares are approximate.", "A shell's centre is the mean energy of the middle 80% of its filled states, over all its element's atoms, and its marks are the means around their 10% and 90% points. Its count includes its share of the bonds, so a formally empty shell has one too.", "What a shell has below the lowest energy that is counted, as in the 2s bands of N, O and F, is left out, so its count can be short.", "Energies are from the valence-band top, and states are counted down to −12 eV. A shell may have gaps between its marks, so its centre is a mean and needn't be a level. Weight in a distant band can pull a mark far out, and the centre too.", "The shares of the highest filled and the lowest empty state are means over any states that are degenerate with them. Those within 0.3 eV can differ, since a flatter band nearby can outweigh that state.", "The empty d shell of Sr is projected on for the shares, and not for the counts.", "The d shell of Sr is wide enough to take in part of the neighbours' states, so its weight in the filled states can be too high.", "The remaining notes are on the crystal's structure and ground state.", "The gap in r²SCAN+rVV10 is typically 20 to 30% too narrow, by our tests."], "caution": "Some of these results are doubtful; see the notes after them.", "values": {"filled_shells": {"C 2p": {"electrons_per_atom": 1.6, "centre_eV": -5.85, "lower_mark_eV": -8.8, "upper_mark_eV": -4.0}, "O 2p": {"electrons_per_atom": 4.7, "centre_eV": -3.35, "lower_mark_eV": -8.0, "upper_mark_eV": -1.0}, "N 2p": {"electrons_per_atom": 3.8, "centre_eV": -4.68, "lower_mark_eV": -8.8, "upper_mark_eV": -0.3}, "H 1s": {"electrons_per_atom": 0.5, "centre_eV": -6.91, "lower_mark_eV": -9.3, "upper_mark_eV": -1.7}, "Cl 3p": {"electrons_per_atom": 1.4, "centre_eV": -7.98, "lower_mark_eV": -8.5, "upper_mark_eV": -6.2}}, "shares_within_0.3_eV_of_the_valence_band_top_percent": {"N 2p": 85, "H 1s": 6, "O 2p": 6, "the rest": 3}, "shares_within_0.3_eV_of_the_conduction_band_bottom_percent": {"H 1s": 28, "O 2p": 8, "N 2p": 6, "C 2p": 3, "Sr 4d": 2, "the rest": 52}, "shares_of_the_highest_filled_state_percent": {"N 2p": 86, "O 2p": 6, "H 1s": 6, "the rest": 2}, "shares_of_the_lowest_empty_state_percent": {"H 1s": 28, "O 2p": 8, "N 2p": 5, "C 2p": 2, "Sr 4d": 1, "the rest": 56}}, "structure": {"cell": {"a": 8.733, "b": 9.646, "c": 10.092, "alpha": 107.52, "beta": 107.6, "gamma": 104.94}, "sites": [["Sr", "2i", 0.2464, 0.4832, 0.5015], ["C", "2i", 0.108, 0.5503, 0.7866], ["C", "2i", 0.3725, 0.1956, 0.3373], ["O", "2i", 0.0584, 0.5259, 0.6488], ["O", "2i", 0.2069, -0.0121, 0.9175], ["O", "2i", 0.2126, 0.1081, 0.746], ["O", "2i", 0.2375, 0.795, 0.1981], ["O", "2i", 0.2638, 0.7046, 0.3929], ["O", "2i", 0.3048, 0.2667, 1.0076], ["O", "2i", 0.3525, 0.5982, 0.1986], ["O", "2i", 0.4323, 0.3413, 0.412], ["O", "2i", 0.4776, 0.1367, 0.93], ["O", "2i", 0.4835, 0.1397, 0.6155], ["N", "2i", 0.0351, 0.6171, 0.8752], ["N", "2i", 0.0871, 0.3247, 0.1885], ["N", "2i", 0.1506, 0.1624, 0.427], ["N", "2i", 0.2154, 0.0999, 0.3197], ["N", "2i", 0.2349, 0.5082, 0.8564], ["N", "2i", 0.3354, 0.4603, 0.7807], ["N", "2i", 0.3831, 0.789, 0.722], ["N", "2i", 0.454, 0.1228, 0.2648], ["H", "2i", 0.0202, 0.0984, 0.3768], ["H", "2i", 0.0283, 0.2058, 0.1505], ["H", "2i", 0.1019, 0.6664, 0.9905], ["H", "2i", 0.1811, 0.3462, 0.1493], ["H", "2i", 0.2019, 0.1412, 0.5206], ["H", "2i", 0.1947, -0.0163, 0.2867], ["H", "2i", 0.2768, 0.5356, 0.9699], ["H", "2i", 0.2961, 0.8305, 0.6721], ["H", "2i", 0.33, 0.3525, 0.7772], ["H", "2i", 0.3898, 0.8117, 0.8295], ["H", "2i", 0.4064, 0.004, 0.2094], ["H", "2i", 0.4613, 0.5376, 0.8426], ["Cl", "2i", 0.3006, 0.1242, 0.9009], ["Cl", "2i", 0.3455, 0.7401, 0.2953]], "relaxed_in": "r²SCAN+rVV10", "starting_structure": "a measured one from the Crystallography Open Database"}, "ground_state": {"method": "r²SCAN+rVV10", "program": "our DFT code", "energy_above_hull_meV_per_atom": 604, "magnetic_order": "none"}, "notes_on_the_results": {"notes": ["The rest of the states lies in shells that aren't named, such as most elements' outer s, or in no orbital, as between the atoms. At the conduction-band bottom it is so large that the named shells are a poor description. Most metals' empty p shells aren't projected on, so their neighbours' counts and shares take in part of that weight."]}, "run_times": {"this_property": ["Our DFT code, r²SCAN+rVV10 single point with density of states, 2 runs (70 atoms, 36 k-points, 392-point k-mesh for the density of states): 5.8 to 6.9 min each on 16 vCPUs (AMD EPYC).", "Of these, the runs added for the analysis of the shells (methods run: r²SCAN+rVV10) used 1.8 vCPU-hours.", "Of these, the runs added for the analysis of the band edges (methods run: r²SCAN+rVV10) used 94 vCPU-minutes.", "A calculation may also rest on runs that weren't added for it."]}}